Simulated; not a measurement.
{"formula": "Na4CP2O7·2H2O", "space_group": "P-4", "property": "relaxed structure and formation energy", "method": {"name": "r²SCAN+rVV10", "program": "dft", "known_error": "On molecular and organic crystals with hydrogen in our tests, none with a Hubbard U, it put 14 formation energies 0.1 eV per atom below their measured enthalpies, and made volumes 5% too small, on average. Its competing phases and elements may have used any of our builds. Put on one zero, their energies agreed within 0.13 meV per atom in nine of ten, but about one magnetic run in fifty ended in another state."}, "notes": ["The hull is built from a list of measured and predicted phases of these elements, in the same method. Most of those were relaxed by a learned potential and then loosely by DFT, which in a few left the potential's cell as it was.", "The formation energy leaves out zero-point energy, which matters with so much hydrogen.", "A label such as Na1 counts that element's sites, in the structure's order.", "The formation energy is relative to bcc Na, H₂ molecules, graphite, black P (measured enthalpies usually start from red P or else from white P, which lies higher) and O₂ molecules.", "Our list of phases has no other structure of this formula, so none was compared.", "The gap in r²SCAN+rVV10 is typically 20 to 30% too narrow, by our tests."], "values": {"formation_energy_eV_per_atom": -1.783, "energy_above_hull_meV_per_atom": 146, "cohesive_energy_eV_per_atom": 4.5, "band_gap_eV": 2.53, "gap_is_direct": false, "least_direct_gap_eV": 2.55, "density_g_per_cm3": 2.34, "volume_Å3_per_atom": 11.13, "magnetic_order": "none", "dimensions_of_bonding": 3, "is_polar": false, "nearest_neighbours_Å": {"H–O": 0.97, "C–O": 1.23, "P–O": 1.51, "Na–O": 2.28}, "neighbours": {"Na1": "6 O at 2.30 to 2.58 Å", "Na2": "6 O (5 at 2.28 to 2.47 and 1 at 2.88 Å) [1 more O at 3.32 Å]", "H1": "1 O at 0.99 Å, facing 1 O at 1.72 Å (O–H···O 175°)", "H2": "1 O at 0.97 Å, facing 1 O at 2.01 Å (O–H···O 163°)", "C": "1 O at 1.23 Å and 2 P at 1.88 Å", "P": "3 O (1 at 1.51, 1 at 1.52 and 1 at 1.54 Å) and 1 C at 1.88 Å", "O1": "1 C at 1.23 Å and 4 Na (2 at 2.58 and 2 at 2.88 Å)", "O2": "1 P at 1.54 Å and 2 Na at 2.34 and 2.54 Å", "O3": "2 H at 0.97 and 0.99 Å (107° apart) and 2 Na at 2.31 and 2.47 Å (Na–O–Na 86°)", "O4 and O5": "1 P at 1.51 to 1.52 Å and 3 Na at 2.28 to 2.48 Å"}, "shortest_distances_of_other_pairs_Å": {"Na–P": 2.94, "Na–Na": 3.28}, "lowest_mixture_of_other_formulas": [{"formula": "Na2HPO4·H2O", "space_group": "P-1", "share_of_atoms": 0.55, "formation_energy_eV_per_atom": -1.902, "structure_is_from": "the Materials Project"}, {"formula": "Na2HPO4", "space_group": "P2_1/c", "share_of_atoms": 0.4, "formation_energy_eV_per_atom": -2.206, "structure_is_from": "the Materials Project"}, {"formula": "C", "share_of_atoms": 0.05}], "energy_above_that_mixture_meV_per_atom": 146}, "measured": ["Measured at an unlisted temperature: a = 8.489 Å and c = 6.468 Å (Uchtman and Jandacek, Acta Crystallographica B 32, 488, 1976; COD 2106608). The relaxed volume is 4.5% smaller. In the measured cell, the relaxed fractional coordinates put every atom but H within 0.07 Å of its measured place, and every H within 0.29 Å. A measured place of H is often rough, above all where it was found with X-rays, which hardly see H and put it too near the atom that it is bonded to.", "Measured: volume 11.65 Å³/atom (diffraction)."], "structure": {"cell": {"a": 8.367, "c": 6.361}, "sites": [["Na", "4h", 0.0335, 0.3022, 0.1423], ["Na", "4h", 0.3176, 0.5739, 0.303], ["H", "4h", 0.071, 0.1823, 0.6994], ["H", "4h", 0.1495, 0.8243, 0.5018], ["C", "2g", 0, 0.5, 0.6437], ["P", "4h", 0.1699, 0.5924, 0.7929], ["O", "2g", 0, 0.5, 0.4499], ["O", "4h", 0.1111, 0.7672, 0.804], ["O", "4h", 0.158, 0.8198, 0.3494], ["O", "4h", 0.1749, 0.5137, 0.0073], ["O", "4h", 0.3195, 0.5726, 0.6631]], "relaxed_in": "r²SCAN+rVV10", "before_relaxation": {"source": "a measured one from the Crystallography Open Database", "space_group": "P-4", "cell": {"a": 8.489, "c": 6.468}, "sites": [["Na", "4h", 0.0386, 0.2994, 0.138], ["Na", "4h", 0.3187, 0.5708, 0.2987], ["H", "4h", 0.087, 0.176, 0.707], ["H", "4h", 0.145, 0.811, 0.461], ["C", "2g", 0, 0.5, 0.6498], ["P", "4h", 0.1687, 0.5913, 0.793], ["O", "2g", 0, 0.5, 0.4546], ["O", "4h", 0.1121, 0.7624, 0.8063], ["O", "4h", 0.1533, 0.8201, 0.3423], ["O", "4h", 0.1758, 0.511, 0.0035], ["O", "4h", 0.3157, 0.5699, 0.6634]]}}, "notes_on_the_results": {"notes": ["DFT reaches this structure both by itself and after a learned potential has taken the relaxation's first steps. No distortion of lower symmetry was looked for, except any that an order of spins or orbitals brings, so the crystal may be unstable against one.", "Through its 6 O, Na1 shares faces with 2 Na, edges with 1 Na and 1 P, and corners with 2 Na (Na–O–Na 111°) and 2 P. Through its 6 O, Na2 shares a face with 1 Na, edges with 4 Na, and corners with 1 Na (Na–O–Na 142°) and 4 P. Through its 3 O, P shares an edge with 1 Na, and corners with 6 Na. That count leaves out C.", "The relaxed crystal is itself among the listed phases, one from the Materials Project, and the Materials Project or the COD lists a sample in its space group.", "No moments survive from a start with parallel spins.", "The band gap is indirect, from X to A. The least direct gap lies at a point near k = (0.5, 0.5, 0.19). Here k is in the reciprocal axes of the conventional cell."]}, "run_times": {"relaxation_and_ground_state": ["The learned potential PET-MAD, first guess at the structure, which DFT may not use (40 atoms): 26 s on 4 vCPUs (AMD EPYC).", "r²SCAN+rVV10 single point, 3 runs (40 atoms): from 13 s (96 k-points) to 14 s (24 k-points, spin-polarised) on 16 vCPUs (AMD EPYC), summing to 41 s.", "r²SCAN+rVV10 relaxation, 2 runs (40 atoms): 19 s (3×3×3 k-mesh, 8 steps) and 22 s (24 k-points, 9 steps) on 16 vCPUs (AMD EPYC).", "r²SCAN+rVV10 single point with band energies, 2 runs (40 atoms, 24 k-points): 12 s (bands at 27 k-points) and 20 s (bands at 31 k-points) on 16 vCPUs (AMD EPYC).", "Together these used 32 vCPU-minutes."]}}